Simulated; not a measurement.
{"formula": "Ba2Zn3Ga4Al", "space_group": "P-4m2", "property": "relaxed structure and formation energy", "method": {"name": "r²SCAN", "program": "our DFT code", "known_error": "On alloys and other crystals with few anions or none in our tests, it missed measured formation enthalpies by 0.05 eV per atom and volumes by 1.5% on average. Its competing phases and elements may have used any of our builds. Put on one zero, their energies agreed within 0.13 meV per atom in nine of ten, but about one magnetic run in fifty ended in another state."}, "notes": ["A learned potential took the relaxation's first steps, and DFT finished it. No distortion of lower symmetry was looked for, except any that an order of spins or orbitals brings, so the crystal may be unstable against one.", "The hull is built from a list of measured and predicted phases of these elements, in the same method. Most of those were relaxed by a learned potential and then loosely by DFT, which in a few left the potential's cell as it was.", "The states at the Fermi level are averaged over about 0.1 eV.", "A label such as Zn1 counts that element's sites, in the structure's order.", "The formation energy is relative to bcc Ba, hcp Zn, α-Ga and fcc Al.", "Our list of phases has no other structure of this formula, so none was compared."], "values": {"formation_energy_eV_per_atom": -0.395, "energy_above_hull_meV_per_atom": 22, "cohesive_energy_eV_per_atom": 2.74, "band_gap_eV": 0.0, "states_at_fermi_level_per_eV_per_atom": 0.34, "unenhanced_sommerfeld_coefficient_mJ_per_K2_per_mol_of_atoms": 0.8, "density_g_per_cm3": 5.86, "volume_Å3_per_atom": 22.01, "magnetic_order": "none", "dimensions_of_bonding": 3, "is_polar": false, "nearest_neighbours_Å": {"Zn–Ga": 2.64, "Ga–Al": 2.66, "Ba–Ga": 3.41}, "neighbours": {"Ba": "8 Ga (4 at 3.41 and 4 at 3.56 Å), 6 Zn (4 at 3.41 and 2 at 3.58 Å) and 2 Al at 3.58 Å", "Zn1": "4 Ga at 2.66 Å, 4 Al at 3.14 Å and 4 Ba at 3.58 Å [distorted cuboctahedron]", "Zn2": "5 Ga (4 at 2.64 and 1 at 2.68 Å) and 4 Ba at 3.41 Å", "Ga1 and Ga2": "4 Zn at 2.64 Å, 4 Ga at 3.14 Å and 4 Ba at 3.56 Å [distorted cuboctahedron]", "Ga3": "3 Zn (2 at 2.66 and 1 at 2.68 Å), 2 Al at 2.66 Å and 4 Ba at 3.41 Å", "Al": "4 Ga at 2.66 Å, 4 Zn at 3.14 Å and 4 Ba at 3.58 Å [distorted cuboctahedron]"}, "lowest_mixture_of_other_formulas": [{"formula": "BaZn13", "space_group": "Fm-3c", "share_of_atoms": 0.323, "formation_energy_eV_per_atom": -0.216, "structure_is_from": "the Materials Project"}, {"formula": "BaGa2", "space_group": "P6/mmm", "share_of_atoms": 0.311, "formation_energy_eV_per_atom": -0.577, "structure_is_from": "the Materials Project"}, {"formula": "BaGa2Al2", "space_group": "I4/mmm", "share_of_atoms": 0.25, "formation_energy_eV_per_atom": -0.438, "structure_is_from": "the Materials Project"}, {"formula": "BaGa4", "space_group": "I4/mmm", "share_of_atoms": 0.115, "formation_energy_eV_per_atom": -0.509, "structure_is_from": "the Materials Project"}], "energy_above_that_mixture_meV_per_atom": 22}, "structure": {"cell": {"a": 4.435, "c": 11.19}, "sites": [["Ba", "2g", 0, 0.5, 0.2515], ["Zn", "1a", 0, 0, 0], ["Zn", "2g", 0, 0.5, 0.6282], ["Ga", "1c", 0.5, 0.5, 0.5], ["Ga", "1d", 0, 0, 0.5], ["Ga", "2g", 0, 0.5, 0.8681], ["Al", "1b", 0.5, 0.5, 0]], "relaxed_in": "r²SCAN", "before_relaxation": {"source": "a calculated one from the Alexandria database", "space_group": "P-4m2", "cell": {"a": 4.51, "c": 11.151}, "sites": [["Ba", "2g", 0, 0.5, 0.2499], ["Zn", "1a", 0, 0, 0], ["Zn", "2g", 0, 0.5, 0.6297], ["Ga", "1c", 0.5, 0.5, 0.5], ["Ga", "1d", 0, 0, 0.5], ["Ga", "2g", 0, 0.5, 0.8689], ["Al", "1b", 0.5, 0.5, 0]]}}, "repeats": [{"of": "relaxation and ground state", "report": ["VASP relaxed Ba₂Zn₃Ga₄Al again in r²SCAN, from our DFT code's structure but with its own starting spins, with VASP's own PAW files and energies of the elements. Our DFT code's values are in brackets.", "It has space group P-4m2, with a = 4.450 Å (4.435 Å), c = 11.100 Å (11.190 Å), and no atom shifted by more than 0.012 Å within the cell.", "Formation energy: −0.399 eV per atom (−0.395).", "Volume: 21.98 Å³ per atom (22.01).", "Gap: 0.00 eV (0.00)."], "run_times": {"this_calculation": ["The learned potential PET-OMat, finite-difference Hessian to precondition DFT's relaxation, 2 runs (10 atoms): 7 to 8 s each on 4 vCPUs (AMD EPYC)."]}}], "notes_on_the_results": {"notes": ["No lower state came from starting with parallel spins."]}, "run_times": {"relaxation_and_ground_state": ["The learned potential PET-MAD, first guess at the structure, which DFT may not use (10 atoms): 12 s on 4 vCPUs (AMD EPYC).", "Our DFT code, r²SCAN single point, 5 runs (10 atoms): from 14 s (144 k-points, light settings) to 23 s (384 k-points) on 4 vCPUs (AMD EPYC), summing to 96 s.", "Our DFT code, r²SCAN relaxation (10 atoms, 196 k-points, 5 steps): 12 s on 16 vCPUs (AMD EPYC).", "Our DFT code, r²SCAN single point with band energies (10 atoms, 196 k-points, bands at 121 k-points): 24 s on 16 vCPUs (Intel Xeon).", "Together these used 17 vCPU-minutes."]}}